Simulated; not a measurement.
{"formula": "CeMoO4Cl", "space_group": "Pc", "property": "a calculation that gave no result", "of": "the paramagnet's gap, local moments and mass enhancement, from its d electrons' repulsion", "method": {"name": "DFT+DMFT, starting from the crystal as relaxed in r²SCAN+U (U = 1 eV on Ce and 2.7 eV on Mo)", "program": "Quantum ESPRESSO 7.5", "settings": {"double_counting": "following", "bands": "pbesol", "kelvin": 600, "anion_u": true}, "in_general": "Dynamical mean-field theory solves open d shells' density–density repulsion by quantum Monte Carlo, without magnetic order, spin–orbit coupling or correlations between atoms. It starts from DFT, with a fixed U lowering anions' p levels. U is from linear response (±0.5 eV), and J 70% of the atom's. Gaps are mostly within 1 eV of measurement (Fe₂O₃'s is nearly doubled), γ within about threefold. Some Mott insulators stay metallic. This calculation starts from PBEsol's bands. In our tests its gaps on r²SCAN's and PBEsol's bands differed by up to about 0.8 eV, either way. On r²SCAN's its γ was lower in 9 of 10 metals, typically by 15%, and so further below measurement in 8. On r²SCAN's bands over a third of the high-spin oxides of Mn, Fe and Co didn't settle, and so got no values. On PBEsol's, the fluoride MnF₂'s gap is 2 to 4 eV too narrow. Quantum ESPRESSO gives the bands and U. TRIQS gives the orbitals and lattice sums, and w2dynamics the Monte Carlo, which TRIQS repeats. Our own scripts run the loop, fit the self-energy, and derive gaps, masses and γ."}, "notes": ["Its times may leave out other runs that it had begun."], "structure": {"cell": {"a": 9.585, "b": 5.846, "c": 7.906, "beta": 90.02}, "sites": [["Ce", "2a", 0, 0.053, 0], ["Ce", "2a", 0.419, 0.4463, 0.2489], ["Mo", "2a", 0.5666, 0.0019, 0.0325], ["Mo", "2a", 0.8526, 0.494, 0.7816], ["O", "2a", 0.4745, 0.2686, 0.5256], ["O", "2a", 0.4811, 0.2619, 0.9672], ["O", "2a", 0.5534, 0.0662, 0.2518], ["O", "2a", 0.6733, 0.5079, 0.2438], ["O", "2a", 0.7459, 0.016, 0.4973], ["O", "2a", 0.8649, 0.4318, 0.0013], ["O", "2a", 0.9391, 0.2311, 0.2757], ["O", "2a", 0.9441, 0.2388, 0.7177], ["Cl", "2a", 0.1876, 0.4852, 0.9961], ["Cl", "2a", 0.2316, 0.0113, 0.2487]], "relaxed_in": "r²SCAN+U (U = 1 eV on Ce and 2.7 eV on Mo)", "starting_structure": "a measured one from the Crystallography Open Database"}, "notes_on_the_results": {"notes": ["In PBEsol without spin, the d shells of Mo1 and Mo2 have under 0.25 states in the nearest 1.5 eV of the filled bands or of the empty ones. That is this method's cut-off, so it finds no open shell to correlate. Ce is taken as trivalent, as its moment in the ground state suggests, and Nd's pseudopotential, which has no 4f levels, stands in for it."]}, "run_times": {"this_calculation": ["Quantum ESPRESSO, PBEsol ground state with its orbital projections (28 atoms): 71 s on 16 vCPUs (Intel Xeon)."]}}